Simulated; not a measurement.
{"formula": "Mo2(PO4)3", "space_group": "P1", "property": "Bader charges", "method": {"name": "r²SCAN+U (U = 2.7 eV on Mo), with Bader's analysis of the density", "program": "our DFT code", "known_error": "In our tests on over 100 crystals, our DFT code's and VASP's mean charges of an element differed by 0.01 e in the median, and by about 0.3 e at most, in perchlorates, where our DFT code's match a calculation with all the electrons."}, "notes": ["Sites are numbered by element in the order of the structure's list, and are given only where an element's atoms differ by 0.05 e or more.", "A Bader charge is not an oxidation state: in a salt it's usually smaller, and in an alloy it also counts how the atoms share the space.", "Our own script averages the atoms' charges, and gives any maximum of the density on a bond between two like atoms of a non-metal or metalloid to those atoms.", "The remaining notes are on the crystal's structure and ground state.", "The gap in r²SCAN+U may be too narrow, but a U on Mo or W can also open a gap in a crystal that is really a metal.", "r²SCAN+U can choose the wrong magnetic order, or give one to a crystal that really has none."], "caution": "The crystal's structure or ground state is in some doubt; see the notes after the results.", "structure": {"cell": {"a": 8.566, "b": 8.608, "c": 8.887, "alpha": 61.16, "beta": 61.39, "gamma": 60.29}, "sites": [["Mo", "1a", 0, 0, 0], ["Mo", "1a", 0.2108, 0.2272, 0.3598], ["Mo", "1a", 0.4933, 0.5018, 0.511], ["Mo", "1a", 0.7141, 0.7217, 0.8646], ["P", "1a", 0.1071, 0.8238, 0.6909], ["P", "1a", 0.3167, 0.6134, 0.1857], ["P", "1a", 0.3946, 0.1084, 0.6813], ["P", "1a", 0.5965, 0.9047, 0.1779], ["P", "1a", 0.8246, 0.3932, 0.6821], ["P", "1a", 0.8816, 0.333, 0.1868], ["O", "1a", 0.0658, 0.2671, 0.2317], ["O", "1a", 0.1008, 0.8249, 0.8664], ["O", "1a", 0.1491, 0.8011, 0.1641], ["O", "1a", 0.1544, 0.9913, 0.5298], ["O", "1a", 0.2117, 0.0809, 0.842], ["O", "1a", 0.259, 0.6379, 0.6645], ["O", "1a", 0.2749, 0.4555, 0.1928], ["O", "1a", 0.3429, 0.5609, 0.3638], ["O", "1a", 0.3491, 0.1741, 0.5051], ["O", "1a", 0.4264, 0.2622, 0.6858], ["O", "1a", 0.4442, 0.0918, 0.2044], ["O", "1a", 0.495, 0.6312, 0.0267], ["O", "1a", 0.5551, 0.9222, 0.6917], ["O", "1a", 0.5727, 0.7371, 0.3433], ["O", "1a", 0.6014, 0.8957, 0.0085], ["O", "1a", 0.6373, 0.445, 0.6613], ["O", "1a", 0.7177, 0.3412, 0.3623], ["O", "1a", 0.7875, 0.922, 0.1405], ["O", "1a", 0.82, 0.5372, 0.7383], ["O", "1a", 0.8631, 0.1971, 0.8248], ["O", "1a", 0.8708, 0.5209, 0.0385], ["O", "1a", 0.9035, 0.1796, 0.1309], ["O", "1a", 0.9164, 0.8332, 0.7071], ["O", "1a", 0.9839, 0.3867, 0.5011]], "relaxed_in": "r²SCAN+U (U = 2.7 eV on Mo)", "starting_structure": "a calculated one from the Materials Project"}, "values": {"mean_charges_e": {"Mo": 2.71, "P": 3.92, "O": -1.43}, "charges_of_unlike_sites_e": {"Mo1": 2.83, "Mo2": 2.85, "Mo3": 2.58, "Mo4": 2.57, "O1": -1.33, "O2": -1.41, "O3": -1.41, "O4": -1.46, "O5": -1.37, "O6": -1.43, "O7": -1.4, "O8": -1.46, "O9": -1.37, "O10": -1.47, "O11": -1.41, "O12": -1.47, "O13": -1.47, "O14": -1.5, "O15": -1.45, "O16": -1.44, "O17": -1.46, "O18": -1.34, "O19": -1.45, "O20": -1.44, "O21": -1.48, "O22": -1.44, "O23": -1.43, "O24": -1.43}, "mean_basin_volumes_Å3": {"Mo": 9.9, "P": 2.8, "O": 16.1}}, "ground_state": {"method": "r²SCAN+U", "program": "our DFT code", "energy_above_hull_meV_per_atom": 17, "magnetic_order": "ferrimagnetic", "kind_of_order_is_decided_in_this_method": false}, "notes_on_the_results": {"notes": ["The basins leave out 7% of the cell, where the density is under 0.001 electrons per bohr³.", "The remaining notes are on the crystal's structure and ground state.", "The crystal's relaxation began in space group C2 with 34 atoms in the primitive cell, and didn't keep that symmetry.", "Another structure of this formula, one from the Materials Project in space group P2_1/c, lies 17 meV per atom below the crystal.", "The magnetic order is undecided, since the lowest states are too close to rank with confidence.", "The gap depends on the order: in r²SCAN+U and on the same k-points, another state, with opposed spins and no net moment, has a gap that is 0.07 eV wider."]}, "run_times": {"this_property": ["Our DFT code, r²SCAN+U single point with Bader charges (34 atoms, 128 k-points, spin-polarised): 2.6 min on 16 vCPUs (AMD EPYC)."]}}